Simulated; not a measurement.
{"formula": "Sc8AsSe4S3", "space_group": "R-3m", "property": "optical response and colour of a metal", "method": {"name": "r²SCAN", "program": "dft", "known_error": "In our tests on 21 metals, its reflectance near 633 nm missed the measured one by 4 percentage points in the median, but by 19 to 28 in copper, TiN and AuAl₂, and in an earlier test by 38 in VN."}, "notes": ["The spectrum is that of independent particles, without local fields or spin–orbit coupling. The free electrons' damping isn't calculated, but taken as 0.1 eV. The transitions between bands are smeared by 0.1 eV, and their lifetimes, which would smooth peaks and dips, are left out.", "A reflectance is a flat surface's at normal incidence, and the colour is that of its mirror reflection in daylight. They and ε are means over polarisations. The film is free-standing and has that mean ε, and the sunlight is AM1.5G. The sphere is far smaller than the wavelength, and a value for a range is a mean over photon energy. The dip is the lowest clear local minimum from 390 to 750 nm, and its place is only rough.", "The lowest plasmon is taken as the first energy at which ε₁ rises through zero with an ε₂ under 2, or under 5 if that zero is sharp. The strongest peak of energy loss can lie far higher. Over 8 eV ε₁ often grazes zero, so the plasmon can be many eV wide, and another zero could have counted. Its energy hasn't been tested against measurement."], "structure": {"cell": {"a": 7.574, "c": 18.739}, "sites": [["Sc", "6c", 0, 0, 0.2597], ["Sc", "18h", 0.1638, 0.8362, 0.5913], ["As", "3a", 0, 0, 0], ["Se", "3b", 0, 0, 0.5], ["Se", "9d", 0.5, 0, 0.5], ["S", "9e", 0.5, 0, 0]], "relaxed_in": "r²SCAN", "starting_structure": "a calculated one from the Alexandria database"}, "values": {"unscreened_plasma_energy_of_free_electrons_eV": 3.65, "least_unscreened_plasma_energy_over_polarisations_eV": 2.88, "polarisation_of_plasmon_and_onset": "across c", "lowest_plasmon_eV": 18.75, "interband_onset_eV": null, "reflectance_percent": {"450 nm": 16, "550 nm": 31, "633 nm": 51, "650 nm": 54}, "permittivity_at_633_nm": {"ε1": -3.4, "ε2": 4.8}, "dip_in_reflectance": {"wavelength_nm": 480, "reflectance_percent": 14}, "interband_ε2": {"0.5 eV": 33, "0.75 eV": 10, "1 eV": 13, "1.25 eV": 19, "1.5 eV": 10, "2 eV": 4.4, "3 eV": 3.6, "5 eV": 8.0}, "plasmonic_quality_−ε1/ε2_at_633_nm": 0.71, "colour_CIELAB": {"L*": 64, "a*": 17, "b*": 29, "C*": 34}, "sunlight_absorbed_by_an_opaque_piece_percent": 47, "daylight_through_a_10_nm_film_percent": 69, "width_of_hyperbolic_range_eV": 0.25, "absorption_of_a_small_sphere_in_water_um2_per_um3": {"400 to 700 nm": 29, "700 to 1350 nm": 10}, "mean_interband_ε2_from_800_to_2500_nm": 15}, "ground_state": {"method": "r²SCAN", "program": "dft", "energy_above_hull_meV_per_atom": 36, "magnetic_order": "none"}, "notes_on_the_results": {"notes": ["The free electrons' plasma energy is 3.65 eV (4.0 across c and 2.9 along c). The plasmon is given for light polarised across c, where the crystal conducts best. That polarisation's ε₁ first rises through zero at 2.33 eV, but with an ε₂ of 2.3 that is too damped to count as a plasmon. With such a loss a zero counts only if its width is under a fifth of its energy, and this one's width is 0.54 eV. The lowest zero that is sharp, or has little loss, is the plasmon at 18.75 eV.", "Up to 8 eV, the mean ε₂ of the transitions between bands has local peaks of 20 at 1.2 eV and 8.2 at 5.2 eV. For light polarised across c, the ε₂ of the transitions between bands is already over 1 at 0.3 eV, the lowest energy that is looked at, so no onset is given. A clear window, in which it stays under 1 just above the plasmon, is looked for only where the plasmon lies under 5 eV.", "At 633 nm, depending on the polarisation, it reflects 49% across c and 55% along c, a contrast of 6 points.", "Between 0.5 and 5 eV, a small sphere of it in water absorbs with its most prominent peak at 2.07 eV, where its cross-section for each volume is 48 μm² per μm³ and ε is −1.9 + 3.3i for the polarisation that absorbs most. The sphere's plasmon needs ε₁ near −3.5 and a small ε₂.", "From 0.76 eV to 1.01 eV the crystal is hyperbolic: ε₁ is negative for one polarisation and positive for another, and in both larger in size than ε₂. The loss matters least at 0.84 eV, where ε is −37 + 12i across c and 16 + 8.7i along c. Its lower end is set by the positive ε₁, and just beyond it ε is 6.8 + 7.5i along c. Its upper end is set by the positive ε₁, and just beyond it ε is 25 + 25i along c."]}, "run_times": {"this_property": ["r²SCAN single point with independent-particle optics (16 atoms, 6×6×6 k-mesh, 225 bands, k·p interpolation between the k-points): 2.6 min on 4 vCPUs (AMD EPYC)."]}}